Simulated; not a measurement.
{"formula": "Tb2Cu(SO4)2(TeO3)2", "space_group": "P-1", "property": "lattice thermal conductivity", "of": {"temperature_K": 600}, "method": {"name": "the phonons' Boltzmann equation with three-phonon, four-phonon and isotope scattering but none by spins, and wave-like tunnelling between branches, on forces from r²SCAN", "program": "Our DFT code, phono3py 4.13 and FourPhonon 1.3, with our own scripts for the force constants", "known_error": "In our test of r²SCAN near 300 K on 7 crystals with such strongly damped phonons, it was typically a factor of 1.4 from the measured value, and mostly too low. None of those was a metal or a magnet, or held hydrogen."}, "notes": ["The conductivity is a mean over directions, for the perfect lattice as it is at 0 K, whether or not that survives to this temperature.", "The force constants were fitted to the forces in 70 randomly displaced supercells, with Born charges found by perturbation theory in our DFT code with PBEsol+U, on the crystal as relaxed in that, with a U of 7 eV on Cu.", "The forces are those of the antiferromagnetic state that was calculated, at 0 K. Heat that the spins carry is left out, and so is their scattering of phonons. That scattering would lower the lattice's part, above all where the spins are disordered. In our test at 300 K, MnF₂, MnO and MnTe, and NiO and Fe₂O₃ with a U, came out at 0.7 to 1.4 times their measured conductivities, but Cr₂O₃ at 3.4 times.", "The strongest bonds set the cubic forces' share, which says little of a loosely held atom.", "The carriers' medians are weighted by the heat that each mode carries, and that of the free path needn't be the product of the other two. These medians follow whichever modes still carry the heat, so more scattering can raise them.", "Branches are counted from the lowest at each wavevector.", "The phonons' mesh has 315 wavevectors, and a listed mode's share of the heat is that of all its equivalent wavevectors together. The modes nearest Γ also stand for the longer waves that the mesh misses, so their shares, and those of the lowest frequencies, depend on the mesh. The four-phonon rates are sampled at random, so the lifetime and share of a mode that is scattered mostly that way can be far off.", "Tunnelling between branches is in the conductivity, and is left out of the shares of the heat and of the medians.", "The 4f levels of Tb, which scatter phonons and hold heat in a real crystal, are left out.", "An element's sites are numbered in the order in which the structure lists them.", "The heat capacity and the diffusivity too are the vibrations' alone.", "Wavevectors q are in the reciprocal axes of the conventional cell.", "Our tests of these vibrations against measurement had no crystal with a partly filled 4f shell in the core.", "The values leave out spin–orbit coupling.", "The remaining notes are on the crystal's structure and ground state.", "Tb is calculated as trivalent, with its 4f electrons held in the core, so their moment and levels are left out. Its PAW file is pslibrary's, regenerated with an added f projector that was set by agreement with VASP.", "Tb's filled 4f level can really lie above the anions' bands, and narrow the gap greatly.", "The ground state's values with spin–orbit coupling are our DFT code's without it, plus the changes that VASP finds in r²SCAN, since our DFT code can't add it with our PAW files that hold 4f electrons in the core.", "r²SCAN can choose the wrong magnetic order, or give one to a crystal that really has none."], "caution": "Some of these results are doubtful; see the notes after them.", "values": {"conductivity_W_per_m_K": 1.3, "conductivity_by_axis_W_per_m_K": {"a": 1.6, "b": 1.1, "c": 1.2}, "principal_conductivities_W_per_m_K": [0.96, 1.4, 1.6], "isotopically_pure_conductivity_W_per_m_K": 1.3, "conductivity_in_100_nm_grains_W_per_m_K": 1.2, "conductivity_by_axis_within_one_100_nm_grain_W_per_m_K": {"a": 1.4, "b": 0.97, "c": 1.0}, "frequency_below_which_heat_is_carried_in_100_nm_grains_cm-1": {"50%": 48, "90%": 404}, "percent_of_heat_by_the_lowest_three_branches_in_100_nm_grains": 69, "lattice_thermal_diffusivity_mm2_per_s": 0.48, "isochoric_heat_capacity_MJ_per_m3_K": 2.75, "heat_carriers": {"median_free_path_nm": 8.7, "median_speed_km_per_s": 2.4, "median_lifetime_ps": 3.5, "percent_of_heat_capacity_that_carries_half_the_heat": 0.69}, "frequency_below_which_heat_is_carried_cm-1": {"50%": 45, "90%": 318}, "percent_of_heat_by_frequency_cm-1": {"0 to 100": 78, "100 to 200": 8, "200 to 300": 4, "300 to 400": 2, "400 to 500": 2, "500 to 600": 1, "600 to 700": 3, "over 700": 3}, "percent_of_heat_by_branch": {"1": 27, "2": 29, "3": 17, "4": 2, "5": 2, "6": 1, "7 to 63": 22}, "modes_that_carry_the_most_heat": [{"branch": 3, "at": "q = (1/9, 0, 0)", "equivalent_wavevectors": 2, "frequency_cm-1": 34, "speed_km_per_s": 4.2, "lifetime_ps": 9.3, "percent_of_heat": 3.1}, {"branch": 2, "at": "q = (0, 1/7, 0)", "equivalent_wavevectors": 2, "frequency_cm-1": 19, "speed_km_per_s": 2.7, "lifetime_ps": 18, "percent_of_heat": 2.1}, {"branch": 2, "at": "q = (1/9, 0, 0)", "equivalent_wavevectors": 2, "frequency_cm-1": 21, "speed_km_per_s": 3.0, "lifetime_ps": 12, "percent_of_heat": 2.1}, {"branch": 3, "at": "q = (0, 0, 1/5)", "equivalent_wavevectors": 2, "frequency_cm-1": 38, "speed_km_per_s": 3.7, "lifetime_ps": 7.5, "percent_of_heat": 2.1}, {"branch": 2, "at": "q = (1/9, 1/7, 1/5)", "equivalent_wavevectors": 2, "frequency_cm-1": 25, "speed_km_per_s": 2.5, "lifetime_ps": 16, "percent_of_heat": 1.9}, {"branch": 2, "at": "q = (1/9, 0, 1/5)", "equivalent_wavevectors": 2, "frequency_cm-1": 27, "speed_km_per_s": 2.8, "lifetime_ps": 13, "percent_of_heat": 1.9}, {"branch": 1, "at": "q = (0, 1/7, 0)", "equivalent_wavevectors": 2, "frequency_cm-1": 14, "speed_km_per_s": 1.9, "lifetime_ps": 28, "percent_of_heat": 1.7}, {"branch": 1, "at": "q = (1/9, 0, 0)", "equivalent_wavevectors": 2, "frequency_cm-1": 19, "speed_km_per_s": 2.7, "lifetime_ps": 13, "percent_of_heat": 1.7}], "heat_capacity_weighted_anharmonic_linewidth_percent_of_frequency": 6.0, "that_linewidth_without_four_phonon_scattering_percent": 3.2, "cubic_forces_at_classical_thermal_displacements_percent_of_harmonic": 19, "four_phonon_percent_of_heat_carrying_phonons_scattering": 25, "tunnelling_percent_of_conductivity": 33}, "structure": {"cell": {"a": 5.171, "b": 7.857, "c": 8.146, "alpha": 62.33, "beta": 74.11, "gamma": 85.34}, "sites": [["Tb", "2i", 0.0662, 0.2498, 0.5208], ["Cu", "1a", 0, 0, 0], ["Te", "2i", 0.4924, 0.7281, 0.1522], ["S", "2i", 0.2565, 0.7456, 0.7512], ["O", "2i", 0.1403, 0.7433, 0.9369], ["O", "2i", 0.1488, 0.5835, 0.7396], ["O", "2i", 0.1766, 0.9202, 0.5941], ["O", "2i", 0.2527, 0.9276, 0.1558], ["O", "2i", 0.2552, 0.5597, 0.3878], ["O", "2i", 0.2709, 0.1861, 0.7578], ["O", "2i", 0.4481, 0.2597, 0.2858]], "relaxed_in": "r²SCAN", "starting_structure": "a measured one from the Crystallography Open Database"}, "ground_state": {"method": "r²SCAN", "program": "our DFT code", "energy_above_hull_meV_per_atom": 0, "magnetic_order_without_4f_moments": "antiferromagnetic"}, "notes_on_the_results": {"notes": ["The direction of the lowest principal value lies 26° from b.", "The conductivity would be 31% higher without four-phonon scattering, and unchanged in the relaxation-time approximation.", "Our own correction for the longest sound waves, which phono3py's mesh samples poorly, gives 11% of the conductivity.", "The grains' walls are taken to scatter every phonon. The conductivity in grains includes 0.43 W/(m K) of tunnelling, which was calculated again with the walls' scattering added to the modes' widths. The values by axis within one grain include tunnelling.", "Tunnelling isn't calculated again for the mean values without four-phonon scattering and with one isotope of each element, but is held at 0.43 W/(m K).", "By the fitted force constants, the lowest optical mode at Γ is 75 cm⁻¹, with 46% of its kinetic energy on O (20% on O2 and 13% on O7), 36% on Tb and 12% on Te; and the lowest mode of the waves that double the cell, at q = (0, 1/2, 0), is 36 cm⁻¹, with 35% of its kinetic energy on Tb, 26% on O and 22% on Te. Under 40 cm⁻¹ the fit can be off by tens of cm⁻¹, and can hide a weak instability. A mode can be low because its atoms are heavy, so these shares needn't show which atom is held most loosely.", "At 600 K its phonons are strongly damped. Heat then also shifts their frequencies, which is left out, and can change the value by a third or more.", "A separate calculation of its harmonic spectrum, by frozen waves, found no imaginary mode at its own wavevectors.", "The remaining notes are on the crystal's structure and ground state.", "Without a U, the gap in r²SCAN of a compound with moments on an open d shell can be several times too narrow."]}, "run_times": {"this_property": ["Drawing of randomly displaced supercells: 6 s on 4 vCPUs (AMD EPYC).", "Our DFT code, r²SCAN single point, 74 runs (spin-polarised): from 36 s (126 atoms, 4 k-points) to 4.3 min (210 atoms, 9 k-points) on 16 vCPUs (AMD EPYC), summing to 2.0 h.", "Our DFT code, PBEsol+U single point, 3 runs (42 atoms, spin-polarised): from 20 s (18 k-points) to 57 s (80 k-points) on 16 vCPUs (AMD EPYC), summing to 2.1 min.", "Our DFT code, PBEsol+U search for the lowest filling of the orbitals (42 atoms, 8 k-points, spin-polarised, light settings): 39 s on 4 vCPUs (AMD EPYC).", "Our DFT code, PBEsol+U relaxation (42 atoms, 18 k-points, spin-polarised, 10 steps): 2.9 min on 16 vCPUs (AMD EPYC).", "Our DFT code, PBEsol+U single point with band energies, 2 runs (42 atoms, 80 k-points, spin-polarised): 97 s (bands at 45 k-points) and 2.0 min (bands at 87 k-points) on 16 vCPUs (AMD EPYC).", "Our DFT code, PBEsol+U DFPT permittivity and Born charges with their ground state (42 atoms, 32 k-points, 32-point k-mesh for the field's response in a reduced basis, spin-polarised): 9.9 min on 32 vCPUs (AMD EPYC).", "phono3py and FourPhonon, phonon Boltzmann transport with three-phonon scattering and randomly sampled four-phonon processes, after a fit of force constants to given forces (21 atoms, 315 three-phonon q-points): 21 min on 16 vCPUs (Intel Xeon).", "Together these used 45 vCPU-hours."]}}